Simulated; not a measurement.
{"formula": "ScPdPt6", "space_group": "P4/mmm", "property": "relaxed structure and formation energy", "method": {"name": "r²SCAN", "program": "our DFT code", "known_error": "On alloys and other crystals with few anions or none in our tests, it missed measured formation enthalpies by 0.05 eV per atom and volumes by 1.5% on average. Its competing phases and elements may have used any of our builds. Put on one zero, their energies agreed within 0.13 meV per atom in nine of ten, but about one magnetic run in fifty ended in another state."}, "notes": ["A learned potential took the relaxation's first steps, and DFT finished it. No distortion of lower symmetry was looked for, except any that an order of spins or orbitals brings, so the crystal may be unstable against one.", "The values with spin–orbit coupling rest on a further run, with no atom moved. All the others leave it out. In our tests on six compounds, our DFT code and VASP differed by 0.01 eV per atom on average in the coupling's effect on the formation energy.", "The hull is built from a list of measured and predicted phases of these elements, in the same method. Most of those were relaxed by a learned potential and then loosely by DFT, which in a few left the potential's cell as it was.", "In our tests the cohesive energies of 22 transition metals missed by 0.4 eV per atom on average, and a compound carries its elements' errors in proportion.", "The states at the Fermi level are averaged over about 0.1 eV.", "A label such as Pt1 counts that element's sites, in the structure's order.", "The formation energy is relative to hcp Sc (ferromagnetic in r²SCAN, unlike the real metal; the moments lower that metal by about 40 meV per Sc atom), fcc Pd (ferromagnetic in r²SCAN, unlike the real metal; the moments lower that metal by about 10 meV per Pd atom) and fcc Pt.", "Our list of phases has no other structure of this formula, so none was compared."], "structure": {"cell": {"a": 3.932, "c": 8.009}, "sites": [["Sc", "1a", 0, 0, 0], ["Pd", "1b", 0, 0, 0.5], ["Pt", "1c", 0.5, 0.5, 0], ["Pt", "1d", 0.5, 0.5, 0.5], ["Pt", "4i", 0, 0.5, 0.2493]], "relaxed_in": "r²SCAN", "before_relaxation": {"source": "a calculated one from the Alexandria database", "space_group": "P4/mmm", "cell": {"a": 3.959, "c": 8.08}, "sites": [["Sc", "1a", 0, 0, 0], ["Pd", "1b", 0, 0, 0.5], ["Pt", "1c", 0.5, 0.5, 0], ["Pt", "1d", 0.5, 0.5, 0.5], ["Pt", "4i", 0, 0.5, 0.2491]]}}, "values": {"formation_energy_eV_per_atom": -0.576, "energy_above_hull_meV_per_atom": 5, "cohesive_energy_eV_per_atom": 5.85, "band_gap_eV": 0.0, "states_at_fermi_level_per_eV_per_atom": 1.03, "unenhanced_sommerfeld_coefficient_mJ_per_K2_per_mol_of_atoms": 2.42, "density_g_per_cm3": 17.73, "volume_Å3_per_atom": 15.48, "magnetic_order": "none", "formation_energy_with_spin_orbit_eV_per_atom": -0.553, "band_gap_with_spin_orbit_eV": 0.0, "states_at_fermi_level_with_spin_orbit_per_eV_per_atom": 1.07, "dimensions_of_bonding": 3, "is_polar": false, "nearest_neighbours_Å": {"Pd–Pt": 2.78, "Pt–Pt": 2.78, "Sc–Pt": 2.78}, "neighbours": {"Sc": "12 Pt (4 at 2.78 and 8 at 2.80 Å) [cuboctahedron]", "Pd": "12 Pt (4 at 2.78 and 8 at 2.81 Å) [cuboctahedron]", "Pt1": "4 Sc at 2.78 Å and 8 Pt at 2.80 Å [cuboctahedron]", "Pt2": "4 Pd at 2.78 Å and 8 Pt at 2.81 Å [cuboctahedron]", "Pt3": "8 Pt (4 at 2.78, 2 at 2.80 and 2 at 2.81 Å), 2 Sc at 2.80 Å and 2 Pd at 2.81 Å [cuboctahedron]"}, "shortest_distances_of_other_pairs_Å": {"Sc–Sc": 3.93, "Pd–Pd": 3.93}, "lowest_mixture_of_other_formulas": [{"formula": "ScPd2Pt5", "space_group": "I4/mmm", "share_of_atoms": 0.5, "formation_energy_eV_per_atom": -0.584, "structure_is_by_analogy": true}, {"formula": "ScPt8", "space_group": "I4/mmm", "share_of_atoms": 0.45, "formation_energy_eV_per_atom": -0.518, "structure_is_from": "OQMD"}, {"formula": "ScPt3", "space_group": "Pm-3m", "share_of_atoms": 0.05, "formation_energy_eV_per_atom": -1.119, "structure_is_from": "the Materials Project"}], "energy_above_that_mixture_meV_per_atom": 5}, "notes_on_the_results": {"notes": ["The relaxed crystal is itself among the listed phases, one from Alexandria.", "No lower state came from starting with parallel or opposed spins."]}, "run_times": {"relaxation_and_ground_state": ["The learned potential PET-MAD, first guess at the structure, which DFT may not use (8 atoms): 16 s on 4 vCPUs (AMD EPYC).", "Our DFT code, r²SCAN single point, 20 runs (8 atoms): from 9 s (294 k-points, light settings) to 21 s (294 k-points, spin-polarised, light settings) on 4 vCPUs (AMD EPYC), summing to 4.8 min.", "Our DFT code, r²SCAN relaxation (8 atoms, 294 k-points, 5 steps): 17 s on 4 vCPUs (AMD EPYC).", "Our DFT code, r²SCAN relaxation (8 atoms, 726 k-points, 4 steps): 12 s on 16 vCPUs (AMD EPYC).", "Our DFT code, r²SCAN single point with band energies (8 atoms, 384 k-points, bands at 178 k-points): 18 s on 4 vCPUs (AMD EPYC).", "Our DFT code, r²SCAN single point with density of states (8 atoms, 144 k-points, 1,152-point k-mesh for the density of states): 16 s on 4 vCPUs (AMD EPYC).", "Our DFT code, r²SCAN+SOC single point with density of states (8 atoms, 144 k-points, 1,152-point k-mesh for the density of states): 15 s on 16 vCPUs (AMD EPYC).", "Together these used 31 vCPU-minutes."]}}